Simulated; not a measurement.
{"formula": "La2Pd4ZnSb3", "space_group": "P-4m2", "property": "orbital make-up of the electronic states", "method": {"name": "r²SCAN, with Löwdin's projections of the states", "program": "our DFT code", "known_error": "In our tests on 61 crystals, our DFT code and VASP agreed within 0.05 eV on a centre and 1 point on a share nine times in ten, but another choice of orbitals often changes a share by 10 to 60% of itself, and typically moves a centre by 0.1 eV, or by 0.3 for an early metal's d and 0.7 for a metal's p."}, "notes": ["Our DFT code projects the states on free atoms' orbitals, made orthogonal by Löwdin's method, and our own script averages over energy, so counts and shares are approximate.", "A shell's centre is the mean energy of the middle 80% of its filled states, over all its element's atoms, and its marks are the means around their 10% and 90% points. Its count includes its share of the bonds, so a formally empty shell has one too.", "In our tests against measurement (in arXiv:1505.05245 and arXiv:2007.11150), r²SCAN put the d states of Zn and Cd 1.6 to 3.2 eV too high.", "Energies are from the Fermi level, and states are counted down to −12 eV, or −17 for La 5d, Zn 3d, Sb 5s and Sb 5p. A shell may have gaps between its marks, so its centre is a mean and needn't be a level. Weight in a distant band can pull a mark far out, and the centre too.", "Densities of states are of both spins, and are converged to about 5%, except beside narrow peaks and in dips. Those at the Fermi level are averaged over about 0.1 eV, so beside a steep edge they take in its tail.", "The rest of the states lies in shells that aren't named, such as most elements' outer s, or in no orbital, as between the atoms. Most metals' empty p shells aren't projected on, so their neighbours' counts and shares take in part of that weight.", "The d shell of La is wide enough to take in part of the neighbours' states, so its weight in the filled states and at the Fermi level can be too high.", "The f shell of La is empty in the free atom, so its count is mixed in from other states, and its weight in the filled states and at the Fermi level depends much on the projection.", "These states are calculated without spin–orbit coupling, which would split Sb 5p."], "structure": {"cell": {"a": 4.535, "c": 10.639}, "sites": [["La", "2g", 0, 0.5, 0.2453], ["Pd", "1a", 0, 0, 0], ["Pd", "1b", 0.5, 0.5, 0], ["Pd", "2g", 0, 0.5, 0.6204], ["Zn", "1c", 0.5, 0.5, 0.5], ["Sb", "1d", 0, 0, 0.5], ["Sb", "2g", 0, 0.5, 0.8649]], "relaxed_in": "r²SCAN", "starting_structure": "a calculated one from the Alexandria database"}, "values": {"filled_shells": {"La 5d": {"electrons_per_atom": 2.2, "centre_eV": -2.36, "lower_mark_eV": null, "upper_mark_eV": -0.3}, "La 4f": {"electrons_per_atom": 0.2, "centre_eV": -1.8, "lower_mark_eV": -4.9, "upper_mark_eV": -0.2}, "Pd 4d": {"electrons_per_atom": 9.4, "centre_eV": -3.44, "lower_mark_eV": -4.9, "upper_mark_eV": -1.8}, "Zn 3d": {"electrons_per_atom": 10.0, "centre_eV": -7.43, "lower_mark_eV": -7.5, "upper_mark_eV": -7.1}, "Sb 5s": {"electrons_per_atom": 1.5, "centre_eV": -10.13, "lower_mark_eV": -10.8, "upper_mark_eV": -5.4}, "Sb 5p": {"electrons_per_atom": 3.6, "centre_eV": -3.47, "lower_mark_eV": -5.5, "upper_mark_eV": -0.8}}, "states_at_the_fermi_level_per_eV_per_atom": 0.44, "mean_states_per_eV_per_atom_in_ranges_from_the_fermi_level": {"−1.5 to 0 eV": 0.57, "−0.3 to 0 eV": 0.44, "0 to 0.3 eV": 0.42, "0 to 1.5 eV": 0.37}, "shares_at_the_fermi_level_percent": {"La 5d": 33, "Sb 5p": 23, "Pd 4d": 19, "La 4f": 5, "Sb 5s": 2, "the rest": 18}, "states_at_the_fermi_level_per_eV_per_atom_of_its_element": {"La 5d": 0.73, "La 4f": 0.11, "Pd 4d": 0.21, "Zn 3d": 0.007, "Sb 5s": 0.027, "Sb 5p": 0.34}}, "ground_state": {"method": "r²SCAN", "program": "our DFT code", "energy_above_hull_meV_per_atom": 28, "magnetic_order": "none"}, "notes_on_the_results": {"notes": ["Part of La 5d lies far down, among the s bands, which pull its lower mark down to −7.1 eV, so that isn't given as a value.", "Within 1.5 eV of the Fermi level the density of states, per eV and atom and averaged over about 0.1 eV, is highest (0.76) at −1.10 eV. Within 1.5 eV of the Fermi level it is lowest (0.27) at +1.10 eV."]}, "run_times": {"this_property": ["Our DFT code, r²SCAN single point with density of states (10 atoms, 256 k-points, 1,575-point k-mesh for the density of states): 40 s on 16 vCPUs (AMD EPYC)."]}}